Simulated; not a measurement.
{"formula": "La5Ge2Se2", "space_group": "Cmce", "property": "Bader charges", "method": {"name": "r²SCAN+rVV10, with Bader's analysis of the density", "program": "our DFT code", "known_error": "In our tests on over 100 crystals, our DFT code's and VASP's mean charges of an element differed by 0.01 e in the median, and by about 0.3 e at most, in perchlorates, where our DFT code's match a calculation with all the electrons."}, "notes": ["Sites are numbered by element in the order of the structure's list, and are given only where an element's atoms differ by 0.05 e or more.", "A Bader charge is not an oxidation state: in a salt it's usually smaller, and in an alloy it also counts how the atoms share the space.", "Our own script averages the atoms' charges, and gives any maximum of the density on a bond between two like atoms of a non-metal or metalloid to those atoms.", "Electrons between the atoms, as in an electride, count as an atom's unless the density has a maximum there."], "values": {"mean_charges_e": {"La": 1.27, "Ge": -1.68, "Se": -1.49}, "charges_of_unlike_sites_e": {"La1": 1.12, "La2": 1.31}, "mean_basin_volumes_Å3": {"La": 24.9, "Ge": 30.3, "Se": 33.0}}, "structure": {"cell": {"a": 15.27, "b": 8.054, "c": 8.164}, "sites": [["La", "4a", 0, 0, 0], ["La", "16g", 0.1361, 0.1705, 0.3343], ["Ge", "8f", 0, 0.1279, 0.6279], ["Se", "8d", 0.1997, 0, 0]], "relaxed_in": "r²SCAN+rVV10", "starting_structure": "a calculated one from the Alexandria database"}, "ground_state": {"method": "r²SCAN+rVV10", "program": "our DFT code", "energy_above_hull_meV_per_atom": 102, "magnetic_order": "none"}, "run_times": {"this_property": ["Our DFT code, r²SCAN+rVV10 single point with Bader charges (18 atoms, 200 k-points): 39 s on 16 vCPUs (Intel Xeon)."]}}